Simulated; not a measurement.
{"fragment": "cyclo[CCHCH2CHCHCHCHCH]", "formula": "C8H8", "face": "θ-CuAl₂(001)", "about": "Part of a network of reactions for the thermal atomic layer deposition of CuAl2 on itself. The slab was cut from the crystal at rev-vdW-DF2's lattice (a = 6.044, c = 4.870 Å), and is 7.1 Å thick, with its lowest 55% of atoms held and Al outermost. In rev-vdW-DF2 it had the lowest surface energy of 29 endings of 9 low-index faces that aren't polar, each in its smallest cell, at chemical potentials midway between those of the film's equilibria with its two neighbouring solids. In rev-vdW-DF2's tests of this slab with Cl, CO and an adatom, a finer k-mesh than the energies' moved an energy of adsorption by up to 0.07 eV (5.8%), a wider cell (where the site was the same) by 0.02 eV (1.8%), and more held layers by 0.10 eV (8.0%), where the percentages are of those energies' mean size. The film is taken to be this form of the crystal, though it may grow in another, or be amorphous.", "method": "Plane-wave PAW DFT. rev-vdW-DF2 made the structures and vibrations, from starts that learned potentials proposed, and r²SCAN+rVV10, optB88-vdW and RPBE are single points on those structures. optB88-vdW is close kin to rev-vdW-DF2, so their agreement shows little, and RPBE has no dispersion, so it binds large fragments too weakly. A star marks what is adsorbed. Each fragment is alone in its cell on a clean face, where a film that grows is crowded and rough. Energies are electronic, with no zero-point energy unless they say so. The slab is Al64Cu24, with its lowest 48 atoms held, in a cell of 1.46 nm² by 25 Å, with a dipole correction. Its k-mesh is 3×3 for structures and 3×3 for energies, which are extrapolated from a Gaussian smearing of 0.2 eV. Each energy had a search for lower electronic states. rev-vdW-DF2's also tested for a magnet, and the other methods have spin only where it found one. Free molecules and solids were relaxed in rev-vdW-DF2 too, in cells and meshes of their own, and each method has one cutoff for them and the slab. Atoms count as bonded within 1.22 times the sum of their covalent radii plus 0.1 Å, and hollows of different stacking aren't told apart. Wavenumbers are with the slab held still, so by the reduced mass the stretch of a bond to one of its atoms is too low, by up to about half where that atom is much the lighter.", "search": "The learned potential PET-MAD relaxed 112 starts, which were made by docking it at random sites. It then tried 96 changes to the lowest. Another learned potential relaxed 144 more starts. DFT relaxed 5 of the proposed structures.", "known_errors": ["Against 9 binding energies of H, O and small molecules on Ru, Rh and Ir, derived from measurements, the mean absolute error was 0.33 eV (29% of the mean size) in rev-vdW-DF2, 0.49 (43%) in r²SCAN+rVV10, 0.33 (29%) in optB88-vdW and 0.29 (25%) in RPBE. In rev-vdW-DF2, all of them were too strong. RPBE's error is mostly that of NH₃ and two alkanes, which it binds too weakly or not at all. In rev-vdW-DF2, 7 differences between them of over 0.2 eV (0.61 on average) were 25% off, and 100% had the right sign. So rev-vdW-DF2 missed our pass mark (0.2 eV and 25%, with differences under 50% off and 85% right in sign). Trends between faces are barely tested. No measured case had a halogen, a precursor or a large ligand, or was on Mo or a compound.", "A random 75 early fragments were searched again, about three times as hard and from another seed. In rev-vdW-DF2 that found a state over 0.1 eV lower (3% of a mean formation energy) in 6 of them, by at most 0.8 eV. The larger ones among them had had about 50 to 65 starts on PET-MAD, where later ones have 112."], "first_starts_that_became_something_else_on_PET-MAD": {"[C]1[CH][CH2][CH]2[CH][CH][CH][CH]12*": 3, "[CH]1[CH][CH]2[CH][CH][C]2[CH][CH2]1*": 3, "[CH]1[CH][C]2[CH][CH2][CH][CH]2[CH]1*": 2, "[CH]1[CH][CH][CH]2[CH2][CH][C]2[CH]1*": 1, "others": 2}, "formation_energy_eV": {"reaction": "8 CH4(g) → cyclo[CCHCH2CHCHCHCHCH]* + 12 H2(g)", "rev-vdW-DF2": 8.57, "r²SCAN+rVV10": 9.86, "optB88-vdW": 8.34, "RPBE": 10.79, "range": "2.45 eV, 26% of their mean size (1.52 eV without RPBE)", "signs": "agree"}, "in_rev-vdW-DF2": {"bonded": "C to 2 Al; C to 1 Al (×2)", "bonds_to_the_slab_Å": {"C1–Al(s)": [1.99, 2.0], "C2–Al(s)": [2.13], "C15–Al(s)": [2.07]}, "own_bonds_Å": {"C1–C2": 1.53, "C2–C4": 1.46, "C4–C6": 1.37, "C6–C8": 1.46, "C8–C10": 1.36, "C10–C12": 1.49, "C1–C15": 1.54, "C12–C15": 1.55}, "bader_charge_e": -2.6, "bader_charges_e": {"C1": -1.28, "C2": -0.5, "C4": -0.05, "C6": -0.06, "C8": -0.1, "C10": -0.06, "C12": 0.05, "C15": -0.57}, "work_function_eV": {"clean": 4.06, "with_it": 4.1}, "largest_move_of_a_slab_atom_Å": 0.58, "poses_and_their_eV_above_it_on_the_structures_mesh": [["C to 2 Al; C to 1 Al (×2)", 0.0], ["C to 2 Al; C to 1 Al (×2)", 0.03], ["C to 2 Al; C to 1 Al (×4)", 0.37], ["C to 2 Al (×2); C to 1 Al (×3)", 0.4]], "structure_Å": "C1 0.00 0.00 1.36; C2 1.01 0.90 2.08; H3 1.90 0.37 2.48; C4 0.59 1.95 3.00; H5 1.43 2.48 3.48; C6 -0.64 2.48 3.26; H7 -0.64 3.43 3.82; C8 -1.97 2.00 2.94; H9 -2.72 2.79 2.81; C10 -2.45 0.72 2.97; H11 -3.52 0.58 2.79; C12 -1.64 -0.49 3.29; H13 -0.90 -0.21 4.06; H14 -2.29 -1.27 3.71; C15 -0.86 -1.06 2.07; H16 -0.24 -1.89 2.46; Al(s) 0.92 -0.96 -0.11; Al(s) -1.21 1.14 0.24; Al(s) 1.87 1.89 0.41; Al(s) -1.92 -1.88 0.49"}, "run_times": ["a search for a fragment's poses with the learned potential PET-MAD (104 atoms): 680 s on 16 vCPUs (AMD EPYC).", "relaxations with a learned potential, and not DFT (104 atoms): 10 s on one shared H100.", "rev-vdW-DF2 relaxation of a slab, 6 runs (88 to 104 atoms): 45 to 1,139 s each on 16 vCPUs (AMD EPYC, Intel Xeon).", "rev-vdW-DF2 single point on a slab, with a search for lower electronic states, 3 runs (88 to 104 atoms): 29 to 364 s each on 16 vCPUs (AMD EPYC, Intel Xeon).", "r²SCAN+rVV10 single point on a slab, with a search for lower electronic states, 2 runs (88 to 104 atoms): 112 to 162 s each on 16 vCPUs (AMD EPYC).", "optB88-vdW single point on a slab, with a search for lower electronic states, 2 runs (88 to 104 atoms): 32 to 82 s each on 16 vCPUs (AMD EPYC, Intel Xeon).", "RPBE single point on a slab, with a search for lower electronic states, 2 runs (88 to 104 atoms): 34 to 49 s each on 16 vCPUs (AMD EPYC).", "rev-vdW-DF2 force constants of an adsorbate by finite differences in the DFT code, 3 runs (104 atoms): 589 to 1,944 s each on 16 vCPUs (AMD EPYC, Intel Xeon)."]}